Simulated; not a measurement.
{"formula": "FeHfBr6", "space_group": "C2/c", "property": "altermagnetism and spin splitting", "method": {"name": "r²SCAN+U+rVV10 (U = 2.5 eV on Fe)", "program": "dft", "known_error": "Its classing of a given order agreed with a second analysis for all 137 antiferromagnets in our tests, so it is as sure as the calculated order and structure."}, "notes": ["These values belong to the calculated collinear order, which may well not be the real one, and another order would have others.", "In the calculated order, spins are opposed in all of the Fe–Fe pairs at 6.22 Å and in none at 6.58 Å. The real crystal's pattern can be another.", "The values leave out spin–orbit coupling.", "The remaining notes are on the crystal's structure and ground state.", "The crystal's structure is within 0.1 Å of space group P-31c.", "In our tests on five chlorides and bromides, the gap in r²SCAN with a U was up to 1.5 eV too narrow.", "r²SCAN+U+rVV10 can choose the wrong magnetic order, or give one to a crystal that really has none.", "With a U, an order of the d orbitals can distort a crystal far more than it really does."], "values": {"is_altermagnet": false, "largest_spin_moment_within_a_sphere_μB": 3.64}, "structure": {"cell": {"a": 6.587, "b": 11.385, "c": 12.438, "beta": 90.21}, "sites": [["Fe", "4e", 0, 0.0002, 0.25], ["Hf", "4e", 0, 0.336, 0.25], ["Br", "8f", 0.1506, 0.1685, 0.3708], ["Br", "8f", 0.1707, 0.4917, 0.3731], ["Br", "8f", 0.1751, 0.16, 0.8707]], "relaxed_in": "r²SCAN+U+rVV10 (U = 2.5 eV on Fe)", "starting_structure": "a calculated one, made by putting other elements into a structure from the Materials Project or the Crystallography Open Database and relaxing it with the learned potential PET-OMat"}, "ground_state": {"method": "r²SCAN+U+rVV10", "program": "dft", "energy_above_hull_meV_per_atom": 0, "magnetic_order": "antiferromagnetic"}, "notes_on_the_results": {"notes": ["It isn't an altermagnet, since an inversion takes one spin's atoms to the other's, which makes the two spins' bands the same at every k-point. None of the orders that were searched is one.", "The remaining notes are on the crystal's structure and ground state.", "The crystal's relaxation began in space group P-31c with 16 atoms in the primitive cell, and didn't keep that symmetry."]}}